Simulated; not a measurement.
{"formula": "Mg6NiSn", "space_group": "P4_2cm", "property": "plasma frequency and Fermi velocity", "method": {"name": "r²SCAN", "program": "The DFT code and BoltzTraP2 26.3.1", "known_error": "In our tests on 28 metals, its plasma frequencies missed the measured ones by 13% in the median and were mostly too high, most of all in the magnets Fe and FeSn, at 1.7 and 2.6 times the measured."}, "notes": ["BoltzTraP2 interpolated the bands from 560 irreducible k-points. The sums over the Fermi surface are at 300 K, without spin–orbit coupling. The plasma frequency is Drude's, unscreened. All electrons are taken to have one mean free path λ, which isn't calculated. Correlations that make electrons heavier are left out."], "values": {"plasma_frequency_eV": 2.58, "rms_fermi_velocity_1e5_m_per_s": 4.62, "resistivity_times_mean_free_path_1e-16_ohm_m2": 37.0, "lowest_plasma_frequency_eV": 2.53, "highest_plasma_frequency_eV": 2.6, "resistivity_times_mean_free_path_along_best_axis_1e-16_ohm_m2": 36.7, "resistivity_times_mean_free_path_along_worst_axis_1e-16_ohm_m2": 37.5}, "structure": {"cell": {"a": 9.869, "c": 6.843}, "sites": [["Mg", "2a", 0, 0, 0], ["Mg", "2b", 0.5, 0.5, 0.0251], ["Mg", "4d", 0.2201, 0.2201, 0.1697], ["Mg", "8e", 0.0344, 0.3505, 0.4745], ["Mg", "8e", 0.2397, 0.4805, 0.7693], ["Ni", "4d", 0.3089, 0.3089, 0.4918], ["Sn", "4d", 0.172, 0.172, 0.7586]], "relaxed_in": "r²SCAN", "starting_structure": "a calculated one from the Materials Project"}, "ground_state": {"method": "r²SCAN", "program": "dft", "energy_above_hull_meV_per_atom": 23, "magnetic_order": "none"}, "notes_on_the_results": {"notes": ["The plasma frequency is 2.60 eV in the ab plane and 2.53 along c, with a root mean square of 2.58. On their own k-mesh, these sums have 0.25 states per eV and atom at the Fermi level.", "The resistivity times λ is 36.7 × 10⁻¹⁶ Ω m² in the ab plane and 37.5 along c, with a harmonic mean of 37.0."]}, "run_times": {"this_property": ["r²SCAN single point with band energies, 9 runs (32 atoms, 72 k-points): from 57 s (bands at 42 k-points) to 8.0 min (bands at 320 k-points) on 16 vCPUs (Intel Xeon), summing to 39 min.", "BoltzTraP2, band interpolation and Boltzmann transport, 5 runs (32 atoms): from 2 s (11 bands, 24 irreducible k-points) to 4 s (12 bands, 560 irreducible k-points) on 4 vCPUs (AMD EPYC), summing to 13 s.", "Together these used 10 vCPU-hours."]}}